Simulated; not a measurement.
{"formula": "AgScSnSe4", "space_group": "Imma", "property": "lattice thermal conductivity", "of": {"temperature_K": 600}, "method": {"name": "the phonons' Boltzmann equation with three-phonon, four-phonon and isotope scattering but none by electrons, and wave-like tunnelling between branches, on forces from r²SCAN+rVV10", "program": "The DFT code, phono3py 4.13 and FourPhonon 1.3, with our own scripts for the force constants", "known_error": "In our tests near 300 K, some in PBEsol, crystals that were too anharmonic for this method or had imaginary modes came out at 0.3 to 4 times the measured value."}, "notes": ["The crystal is taken as perfectly ordered, and any mixing of its elements on one kind of site, as in a solid solution, would usually lower the conductivity, and greatly if their masses differ widely.", "An element's sites are numbered in the order in which the structure lists them.", "The supercells' electrons are smeared by 0.2 eV, which weakens any anomaly that comes from the Fermi surface.", "Wavevectors q are in the reciprocal axes of the conventional cell.", "The values leave out spin–orbit coupling.", "The remaining notes are on the crystal's structure and ground state.", "r²SCAN+rVV10 puts Cu's and Ag's filled d levels too high, so such a compound's gap is typically 0.6 to 1.1 eV too narrow, and can close."], "caution": "Some of these results are doubtful; see the notes after them.", "values": {"conductivity_W_per_m_K": null}, "structure": {"cell": {"a": 7.874, "b": 8.018, "c": 11.218}, "sites": [["Ag", "4e", 0, 0.25, 0.636], ["Sc", "4c", 0.25, 0.25, 0.25], ["Sn", "4a", 0, 0, 0], ["Se", "8h", 0, 0.0199, 0.2406], ["Se", "8i", 0.2362, 0.25, 0.0061]], "relaxed_in": "r²SCAN+rVV10", "starting_structure": "a calculated one from the Alexandria database"}, "ground_state": {"method": "r²SCAN+rVV10", "program": "dft", "energy_above_hull_meV_per_atom": 20, "magnetic_order": "none"}, "notes_on_the_results": {"notes": ["The conductivity isn't settled, since in displacements as large as thermal motion's at 600 K the cubic forces are 31.2% of the harmonic ones, and we trust force constants of the lattice at rest only up to 30%. Its phonons' widths are on average 7.6% of their frequencies. The fitted force constants give no imaginary phonon.", "The solution itself came to 0.97 W/(m K), as a mean over directions. That and the figures below may be far off, and count as no values. In our tests, crystals that were too anharmonic mostly came out at 0.4 to 0.9 times their measured conductivities, but CuI at 4 times. The force constants were fitted to the forces in 100 randomly displaced supercells, without the long-range forces of Born charges, which need a gap.", "By direction, the solution came to 1.03 W/(m K) along a, 0.95 along b and 0.93 along c.", "In r²SCAN+rVV10 the crystal has no gap, or one of under 0.1 eV. Heat that electrons carry, which is most of a good metal's, is left out, and so is their scattering of phonons. In our test, InAs, InSb and black phosphorus, whose calculated gaps are under 0.1 eV, came within 13% of their measured conductivities. Cu, TiC and θ-TaN came within 15% of the lattice's part in published calculations that have that scattering, but W was 4 times as high. Al was about 2 to 3.5 times as high as published even without it. TiN, HfN, TaC and NbC, which were checked for their high values, were 4 to 9 times as high as published lattice parts.", "The heat capacity is 1.62 MJ/(m³ K). In displacements as large as classical thermal motion's, the cubic forces are 31% of the harmonic ones. The strongest bonds set that figure, which says little of a loosely held atom. Over all the modes, most of which carry little heat, the phonons' widths are on average 7.6% of their frequencies. Four-phonon collisions make 23% of the scattering of those that carry the heat.", "Half of the heat is carried by phonons below 26 cm⁻¹, and nine tenths below 109, in a spectrum that reaches 275. Half is carried by free paths of over 24 nm, in modes that hold 0.40% of the heat capacity. Half is carried by phonons that are faster than 1.9 km/s, and half by those that live longer than 11 ps. These medians follow whichever modes still carry the heat, so more scattering can raise them.", "By frequency, in steps of 20 cm⁻¹ from zero, the shares of the heat are 35, 37, 7, 6, 5, 2, 2, 1, 1 and 1%, with 4% above 200. By branch, counted from the lowest at each wavevector, the first 6 carry 19, 33, 21, 1, 3 and 1%, and the other 36 together 22%.", "These are the 8 modes with the largest shares of the heat on this mesh of 630 wavevectors, each with its number of equivalent wavevectors, its frequency, speed and lifetime, and their joint share: branch 2 at q = (0, 0, 1/5), ×2, 13 cm⁻¹, 2.1 km/s, 93 ps, 4.3%; branch 2 at q = (0, 1/7, 0), ×2, 13 cm⁻¹, 2.2 km/s, 78 ps, 3.9%; branch 3 at q = (1/9, 0, 0), ×2, 18 cm⁻¹, 3.8 km/s, 35 ps, 3.7%; branch 3 at q = (0, 1/7, 0), ×2, 25 cm⁻¹, 4.1 km/s, 17 ps, 3.0%; branch 3 at q = (0, 0, 1/5), ×2, 22 cm⁻¹, 3.6 km/s, 22 ps, 3.0%; branch 2 at q = (1/9, 0, 1/5), ×4, 14 cm⁻¹, 1.9 km/s, 47 ps, 2.9%; branch 3 at q = (0, 1/7, 1/5), ×4, 35 cm⁻¹, 3.9 km/s, 11 ps, 2.7%; branch 2 at q = (1/9, 0, 0), ×2, 9 cm⁻¹, 2.0 km/s, 87 ps, 2.5%. The modes nearest Γ also stand for the longer waves that the mesh misses, so their shares, and those of the lowest frequencies, depend on the mesh. The four-phonon rates are sampled at random, so the lifetime and share of a mode that is scattered mostly that way can be far off.", "It would be 23% higher without four-phonon scattering, the same with one isotope of each element, and the same by relaxation times, which treat every collision as resisting the flow. Tunnelling between modes gives 25% of it, or 0.24 W/(m K), which is left out of the shares of the heat above. Our own correction for the longest sound waves, which phono3py's mesh samples poorly, gives 13% of the conductivity. In grains of 100 nm, whose walls scatter every phonon, it is 0.77 W/(m K), or 79% as much. That includes 0.24 W/(m K) of tunnelling, which was calculated again with the walls' scattering added to the modes' widths. Of the heat in those grains, tunnelling aside, half is carried below 32 cm⁻¹ and nine tenths below 136, and the lowest three branches carry 63%. With tunnelling, the conductivity within such a grain is 0.85 W/(m K) along a, 0.75 along b and 0.71 along c. Tunnelling isn't calculated again for the mean values without four-phonon scattering and with one isotope of each element, but is held at 0.24 W/(m K).", "By the fitted force constants, the lowest optical mode at Γ is 43 cm⁻¹, with 46% of its kinetic energy on Se (44% on Se1) and 46% on Sn; and the lowest mode of the waves that double the cell, at q = (0, 1/2, 1/2), is 25 cm⁻¹, moving the atoms mostly along a, with 47% of its kinetic energy on Se (30% on Se1 and 17% on Se2), 30% on Ag, 12% on Sn and 12% on Sc. Under 40 cm⁻¹ the fit can be off by tens of cm⁻¹, and can hide a weak instability. A mode can be low because its atoms are heavy, so these shares needn't show which atom is held most loosely.", "At 600 K its phonons are strongly damped. Heat then also shifts their frequencies, which is left out, and can change the value by a third or more.", "A separate calculation of its harmonic spectrum, by frozen waves, found no imaginary mode at its own wavevectors."]}, "run_times": {"this_property": ["Drawing of randomly displaced supercells: 2 s on 4 vCPUs (AMD EPYC).", "r²SCAN+rVV10 single point, 104 runs: from 15 s (56 atoms, 9 k-points) to 4.5 min (70 atoms, 24 k-points) on 16 vCPUs, summing to 90 min.", "phono3py and FourPhonon, phonon Boltzmann transport with three-phonon scattering and randomly sampled four-phonon processes, after a fit of force constants to given forces (14 atoms, 630 three-phonon q-points): 3.7 min on 16 vCPUs (Intel Xeon).", "Together these used 25 vCPU-hours."]}}